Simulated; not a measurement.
{"formula": "Sc3Co", "space_group": "Pnma", "property": "altermagnetism and spin splitting", "method": {"name": "r²SCAN", "program": "The DFT code and BoltzTraP2 26.3.1", "known_error": "Its classing of a given order agreed with a second analysis for all 137 antiferromagnets in our tests, and r²SCAN overstated the largest splitting by 40% in the one metal that we set against photoemission (Yang et al., arXiv:2405.12575)."}, "notes": ["A mean splitting is over a k-mesh with points where symmetry allows no splitting, which in our tests made it typically 5% too low, and can hide most of a small one.", "The remaining notes are on the crystal's structure and ground state.", "r²SCAN puts the magnetic metals Cr, Fe and Co too low in energy beside many of their compounds, so one that has been made can seem unstable, most of all where that element is among its competing phases.", "r²SCAN can give a metal moments that are too large, or that the real one lacks, and can choose the wrong order."], "caution": "Some of these results are doubtful; see the notes after them.", "values": {"is_altermagnet": true, "largest_spin_moment_within_a_sphere_μB": 0.74, "wave_type": "d", "mean_splitting_in_the_top_1_eV_of_filled_states_eV": 0.017, "mean_splitting_in_the_bottom_1_eV_of_empty_states_eV": 0.014, "largest_splitting_in_those_filled_states_eV": 0.109, "largest_spin_polarisation_of_a_current_percent": 7, "is_clearly_below_other_sorts_of_order": false, "best_other_order_less_best_altermagnet_meV_per_magnetic_atom": 2.3}, "structure": {"cell": {"a": 12.928, "b": 8.638, "c": 5.83}, "sites": [["Sc", "4c", 0.1068, 0.25, 0.2122], ["Sc", "4c", 0.3544, 0.25, 0.4505], ["Sc", "8d", 0.0368, 0.0652, 0.741], ["Sc", "8d", 0.2133, 0.5677, 0.4031], ["Co", "4c", 0.1811, 0.25, 0.6188], ["Co", "4c", 0.4391, 0.25, 0.0528]], "relaxed_in": "r²SCAN", "starting_structure": "a calculated one from the Materials Project"}, "ground_state": {"method": "r²SCAN", "program": "dft", "energy_above_hull_meV_per_atom": 27, "magnetic_order": "antiferromagnetic"}, "notes_on_the_results": {"notes": ["In the calculated order, spins are parallel out to 3.28 Å, and opposed in all of the Co1–Co2 pairs at 4.19 Å and in none at 4.61 Å. An element's sites are numbered as they come in the structure. The real crystal's pattern can be another.", "It is an altermagnet, of d-wave type. No translation or inversion takes one spin's atoms to the other's, but a twofold screw rotation does. So the two spins' bands are split, with a sign that changes across two surfaces through Γ. Of the orders that were searched, the best that isn't an altermagnet lies within 4 meV per Co of it, which is too close to rank. That compares the best order of each sort on the structure and k-points of the search's rougher runs, and so leaves out what each gains by relaxing. An order that alternates from cell to cell is no altermagnet. For each of the 7 distinct ways to double the cell, the one that is most like this order was also run, with no atom moved from this order's own relaxed structure. The lowest of those, which alternates across the (100) planes, lies within 4 meV per Co of it, which is too close to rank. The energy that is given for the best other order counts the lowest of the doubled cells too.", "The splittings leave out spin–orbit coupling, and are between each band and the same band of the other spin at its k-point. The largest splitting found in the top 1 eV of the filled states is 0.11 eV, between 0.00 and +0.10 eV from the Fermi level, at a point near k = (0.17, 0.25, 0.17). Bands are paired in order of energy, which understates a splitting where they cross. By BoltzTraP2, at 300 K and with one relaxation time for both spins, a current is polarised by up to 7%, one way along [1 0 2] and the other way along [1 0 −2]. Here k is in the reciprocal axes of the conventional cell.", "The remaining notes are on the crystal's structure and ground state.", "Another structure of this formula, one built by analogy with a form of Y₃Co, in space group P2_12_12_1, lies 11 meV per atom below the crystal."]}, "run_times": {"this_property": ["BoltzTraP2, band interpolation and Boltzmann transport for one spin (32 atoms, 24 bands, 98 irreducible k-points): 2 s on 16 vCPUs (Intel Xeon).", "r²SCAN single point, 9 runs (spin-polarised): from 2.6 min (32 atoms, 96 k-points) to 6.4 min (64 atoms, 48 k-points) on 16 vCPUs (AMD EPYC), summing to 43 min.", "Together these used 12 vCPU-hours."]}}